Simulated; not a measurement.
{"formula": "Mg2TeO5", "space_group": "C2/c", "property": "elastic stiffness", "method": {"name": "r²SCAN, from the stresses under strains of about 1% with the atoms relaxed, at 0 K", "program": "dft", "known_error": "In our tests of r²SCAN on semiconductors and insulators without moments, the bulk modulus was typically 6% from the measured one (167 crystals), and the shear modulus 4%, mostly too high (57)."}, "notes": ["The constants are the independent ones, in Voigt's notation, with x along a and y in the plane of a and b.", "The first three moduli are a polycrystal's, as Hill's means of Reuss's and Voigt's bounds, and they give the sound speeds and the Debye temperature. The hydrostatic bulk modulus is a single crystal's, in the limit of zero pressure. The minimum conductivity is Cahill's estimate of what vibrations alone would carry in the same solid fully disordered, at high temperature, and isn't the crystal's.", "An elastically stable crystal can still have unstable vibrations.", "The values leave out spin–orbit coupling.", "The remaining notes are on the crystal's structure and ground state.", "The gap in r²SCAN is typically 20 to 30% too narrow, by our tests."], "structure": {"cell": {"a": 10.36, "b": 5.153, "c": 7.182, "beta": 112.34}, "sites": [["Mg", "8f", 0.1356, 0.4837, 0.2354], ["Te", "4a", 0, 0, 0], ["O", "4e", 0, 0.8192, 0.25], ["O", "8f", 0.0775, 0.3189, 0.4562], ["O", "8f", 0.1778, 0.1403, 0.1425]], "relaxed_in": "r²SCAN", "starting_structure": "a calculated one from the Alexandria database"}, "values": {"bulk_modulus_GPa": 140, "shear_modulus_GPa": 74.7, "young_modulus_GPa": 190, "poisson_ratio": 0.27, "elastically_stable": true, "elastic_constants_GPa": {"C11": 203, "C12": 88.5, "C13": 97.2, "C22": 258, "C23": 82.2, "C33": 276, "C44": 76.5, "C55": 85.9, "C66": 71.1, "C15": 30.8, "C25": 8.5, "C35": -27.4, "C46": 7.7}, "density_g_per_cm3": 4.8, "hydrostatic_bulk_modulus_GPa": 139, "bulk_modulus_bounds_GPa": [139, 141], "shear_modulus_bounds_GPa": [71.3, 78.0], "universal_anisotropy_index": 0.49, "bulk_over_shear_modulus": 1.88, "young_moduli_along_x_y_z_GPa": [138, 213, 201], "linear_compressibilities_along_x_y_z_per_TPa": [3.24, 2.24, 1.73], "longitudinal_sound_speed_km_per_s": 7.07, "transverse_sound_speed_km_per_s": 3.94, "mean_sound_speed_km_per_s": 4.39, "debye_temperature_K": 586, "minimum_lattice_thermal_conductivity_W_per_m_K": 1.7}, "ground_state": {"method": "r²SCAN", "program": "dft", "energy_above_hull_meV_per_atom": 10, "magnetic_order": "none"}, "run_times": {"this_property": ["r²SCAN relaxation in a fixed cell for the elastic constants, 6 runs (16 atoms, 108 k-points, 4 steps): 24 to 63 s each on 4 vCPUs, summing to 3.6 min.", "r²SCAN relaxation in a fixed cell for the elastic constants, 3 runs (16 atoms, 108 k-points): from 5 s (1 step) to 11 s (4 steps) on 16 vCPUs, summing to 27 s.", "Together these used 22 vCPU-minutes."]}}